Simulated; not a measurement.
{"formula": "RbInS2", "space_group": "I4/mcm", "property": "electronic permittivity and Born charges", "method": {"name": "HSE06 perturbation theory, with the ions held, on the structure from r²SCAN+rVV10", "program": "dft", "known_error": "In our tests of HSE06 on 19 crystals without moments, the electronic permittivity was typically 2% from the measured one, and at worst 35% too low."}, "notes": ["The indices and the reflectance, at normal incidence, hold well below the gap and above the vibrations, and the polarisability is by Clausius and Mossotti's relation. A single permittivity is a mean over directions, and the single index and the reflectance follow from the mean electronic permittivity. The principal indices are listed lowest first, and the birefringence is their spread.", "Tensors have x along a and y in the plane of a and b, and a Born tensor is that of the atom at its site's listed position, with a row for each direction of the field.", "The structure's stability wasn't tested in HSE06.", "The remaining notes are on the crystal's structure and ground state.", "The gap in r²SCAN+rVV10 is typically 20 to 30% too narrow, by our tests."], "caution": "The crystal's structure or ground state is in some doubt; see the notes after the results.", "values": {"electronic_permittivity": 4.38, "refractive_index": 2.09, "principal_refractive_indices": [1.997, 1.997, 2.268], "birefringence": 0.271, "reflectance_below_the_gap": 0.125, "electronic_polarisability_Å3_per_formula_unit": 13.5, "electronic_permittivity_tensor": [[3.99, 0, 0], [0, 3.99, 0], [0, 0, 5.15]], "born_charges_e": [{"site": "Rb", "mean": 1.25, "tensor": [[1.34, 0, 0], [0, 1.34, 0], [0, 0, 1.07]]}, {"site": "In", "mean": 2.63, "tensor": [[2.08, 0, 0], [0, 2.08, 0], [0, 0, 3.73]]}, {"site": "S", "mean": -1.94, "tensor": [[-1.71, -0.31, 0], [-0.31, -1.71, 0], [0, 0, -2.4]]}]}, "structure": {"cell": {"a": 7.966, "c": 6.753}, "sites": [["Rb", "4a", 0, 0, 0.25], ["In", "4b", 0, 0.5, 0.25], ["S", "8h", 0.1635, 0.6635, 0]], "relaxed_in": "r²SCAN+rVV10", "starting_structure": "a calculated one from the Materials Cloud three-dimensional crystals database, as copied in the data set Massive Atomic Diversity"}, "ground_state": {"method": "r²SCAN+rVV10", "program": "dft", "energy_above_hull_meV_per_atom": 24, "magnetic_order": "none"}, "notes_on_the_results": {"notes": ["The remaining notes are on the crystal's structure and ground state.", "The crystal lies 24 meV per atom above another structure of this formula, a measured one (COD 1535651) in space group C2/c."]}, "run_times": {"this_property": ["HSE06 single point (8 atoms, 3×3×3 k-mesh): 13 s on 16 vCPUs (Intel Xeon).", "HSE06 DFPT permittivity and Born charges with their ground state (8 atoms, 3×3×3 k-mesh, further k-points of its own for the field's response): 28 s on 16 vCPUs (AMD EPYC).", "Together these used 11 vCPU-minutes."]}}